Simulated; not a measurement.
{"formula": "ZrOs2", "space_group": "P6_3/mmc", "property": "relaxed structure and formation energy", "method": {"name": "r²SCAN", "program": "our DFT code", "known_error": "On alloys and other crystals with few anions or none in our tests, it missed measured formation enthalpies by 0.05 eV per atom and volumes by 1.5% on average. Its competing phases and elements may have used one too. Put on one zero, their energies agreed within 0.13 meV per atom in nine of ten, but about one magnetic run in fifty ended in another state."}, "notes": ["A learned potential took the relaxation's first steps, and DFT finished it. No distortion of lower symmetry was looked for, except any that an order of spins or orbitals brings, so the crystal may be unstable against one.", "The values with spin–orbit coupling rest on a further run, with no atom moved. All the others leave it out. In our tests on six compounds, our DFT code and VASP differed by 0.01 eV per atom on average in the coupling's effect on the formation energy.", "The hull is built from a list of measured and predicted phases of these elements, in the same method. Most of those were relaxed by a learned potential and then loosely by DFT, which in a few left the potential's cell as it was.", "In our tests the cohesive energies of 22 transition metals missed by 0.4 eV per atom on average, and a compound carries its elements' errors in proportion.", "The states at the Fermi level are averaged over about 0.1 eV.", "A label such as Os1 counts that element's sites, in the structure's order.", "The formation energy is relative to ω-Zr (lower in r²SCAN than its usual form) and hcp Os."], "caution": "Some of these results are doubtful; see the notes after them.", "values": {"formation_energy_eV_per_atom": -0.427, "energy_above_hull_meV_per_atom": 0, "cohesive_energy_eV_per_atom": 7.74, "band_gap_eV": 0.0, "states_at_fermi_level_per_eV_per_atom": 0.8, "unenhanced_sommerfeld_coefficient_mJ_per_K2_per_mol_of_atoms": 1.89, "density_g_per_cm3": 15.6, "volume_Å3_per_atom": 16.73, "magnetic_order": "none", "formation_energy_with_spin_orbit_eV_per_atom": -0.452, "band_gap_with_spin_orbit_eV": 0.0, "states_at_fermi_level_with_spin_orbit_per_eV_per_atom": 0.85, "dimensions_of_bonding": 3, "is_polar": false, "nearest_neighbours_Å": {"Os–Os": 2.51, "Zr–Os": 3.04}, "neighbours": {"Zr": "12 Os (6 at 3.04, 3 at 3.06 and 3 at 3.08 Å) and 4 Zr (1 at 3.14 and 3 at 3.21 Å)", "Os1": "6 Os at 2.65 Å and 6 Zr at 3.06 Å [icosahedron]", "Os2": "6 Os (2 at 2.51, 2 at 2.65 and 2 at 2.69 Å) and 6 Zr (4 at 3.04 and 2 at 3.08 Å) [icosahedron]"}, "lowest_mixture_of_other_formulas": [{"formula": "ZrOs", "space_group": "Pm-3m", "share_of_atoms": 0.667, "formation_energy_eV_per_atom": -0.625, "structure_is_from": "the Materials Project"}, {"formula": "Os", "share_of_atoms": 0.333}], "energy_above_that_mixture_meV_per_atom": -10}, "measured": ["Measured at an unlisted temperature: a = 5.189 Å and c = 8.526 Å (Wallbaum, Naturwissenschaften 30, 149, 1942; COD 1539255). Cells that old were often given in kX units, and so may be 0.2% too short. The relaxed volume is 1.0% larger. In the measured cell, the relaxed fractional coordinates put every atom within 0.10 Å of its measured place.", "The measured Debye temperature is 346 K, from the heat capacity's T³ term, on a polycrystal (Meena et al., arXiv:2401.07610, 2024).", "The measured electron–phonon coupling is 0.53, by McMillan's formula from the critical temperature, on a polycrystal (Meena et al., arXiv:2401.07610, 2024).", "The measured superconducting critical temperature is 2.9 K, by magnetisation, on a polycrystal (Meena et al., arXiv:2401.07610, 2024).", "The measured Sommerfeld coefficient is 8.02 mJ/K² per mole of formula units, from the normal state's heat capacity, on a polycrystal (Meena et al., arXiv:2401.07610, 2024).", "Measured: Sommerfeld coefficient 2.67 mJ/(K² mol of atoms) (from the normal state's heat capacity, on a polycrystal).", "Measured: band gap 0 eV (C14, a metal, no gap).", "Measured: volume 16.57 Å³/atom (diffraction)."], "structure": {"cell": {"a": 5.197, "c": 8.585}, "sites": [["Zr", "4f", "1/3", "2/3", 0.0672], ["Os", "2a", 0, 0, 0], ["Os", "6h", 0.8277, 0.6554, 0.25]], "relaxed_in": "r²SCAN", "before_relaxation": {"source": "a measured one from the Crystallography Open Database", "space_group": "P6_3/mmc", "cell": {"a": 5.189, "c": 8.526}, "sites": [["Zr", "4f", "1/3", "2/3", 0.056], ["Os", "2a", 0, 0, 0], ["Os", "6h", 0.833, 0.666, 0.25]]}}, "notes_on_the_results": {"notes": ["Learned potentials relaxed some other structures of this formula and put them higher, and DFT didn't calculate them, so one may still be lower. Of those with another symmetry than this one, the nearest is in space group Fd-3m, and is estimated to lie about 60 meV per atom higher.", "The relaxed crystal is itself among the listed phases, one from the Materials Project, and the Materials Project or the COD lists a sample in its space group.", "No lower state came from starting with parallel or opposed spins."]}, "run_times": {"relaxation_and_ground_state": ["Our DFT code, r²SCAN single point, 18 runs: from 9 s (12 atoms, 196 k-points, spin-polarised, light settings) to 2.3 min (24 atoms, 96 k-points, spin-polarised, light settings) on 4 vCPUs, summing to 10 min.", "Our DFT code, r²SCAN relaxation (12 atoms, 245 k-points, 5 steps): 6 s on 16 vCPUs (AMD EPYC).", "Our DFT code, r²SCAN single point with band energies (12 atoms, 320 k-points, bands at 125 k-points): 34 s on 4 vCPUs (Intel Xeon).", "Our DFT code, r²SCAN single point with density of states (12 atoms, 144 k-points, 1,152-point k-mesh for the density of states): 23 s on 4 vCPUs (Intel Xeon Platinum 8488C).", "Our DFT code, r²SCAN+SOC single point with density of states (12 atoms, 144 k-points, 1,152-point k-mesh for the density of states): 53 s on 4 vCPUs (Intel Xeon 6975P-C).", "Together these used 49 vCPU-minutes."]}}